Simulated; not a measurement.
{"formula": "NiCo2F6", "space_group": "P4_2/mnm", "property": "orbital make-up of the electronic states", "method": {"name": "r²SCAN+U (U = 2.4 eV on Ni and 2.3 eV on Co), with Löwdin's projections of the states", "program": "our DFT code", "known_error": "In our tests on eleven compounds of Cr to Ni, VASP's U, which acts on other orbitals than our DFT code's, gave the d states 1 to 9 points more of the valence edge, in one made the lowest empty state another band's, and moved the d states' centre up by up to 0.4 eV and the anion's p down by up to 0.6 in the five where those were compared, while another choice of orbitals often changes a share by 10 to 60% of itself."}, "notes": ["Our DFT code projects the states on free atoms' orbitals, made orthogonal by Löwdin's method, and our own script averages over energy, so counts and shares are approximate.", "A shell's centre is the mean energy of the middle 80% of its filled states, over all its element's atoms, and its marks are the means around their 10% and 90% points. Its count includes its share of the bonds, so a formally empty shell has one too.", "What a shell has below the lowest energy that is counted, as in the 2s bands of N, O and F, is left out, so its count can be short.", "Energies are from the valence-band top, and states are counted down to −12 eV. A shell may have gaps between its marks, so its centre is a mean and needn't be a level. Weight in a distant band can pull a mark far out, and the centre too.", "The U lowers the filled states of the shell that it acts on and raises the empty ones, so these figures depend on its size.", "The shares of the highest filled and the lowest empty state are means over any states that are degenerate with them. Those within 0.3 eV can differ, since a flatter band nearby can outweigh that state.", "The rest of the states lies in shells that aren't named, such as most elements' outer s, or in no orbital, as between the atoms. Most metals' empty p shells aren't projected on, so their neighbours' counts and shares take in part of that weight.", "The remaining notes are on the crystal's structure and ground state.", "In our tests on five chlorides and bromides, the gap in r²SCAN with a U was up to 1.5 eV too narrow. We have tested no fluoride, whose gap may be several eV too narrow.", "r²SCAN+U can choose the wrong magnetic order, or give one to a crystal that really has none."], "caution": "The crystal's structure or ground state is in some doubt; see the notes after the results.", "structure": {"cell": {"a": 4.683, "c": 9.443}, "sites": [["Ni", "2a", 0, 0, 0], ["Co", "4e", 0, 0, 0.3336], ["F", "4f", 0.3018, 0.3018, 0], ["F", "8j", 0.3048, 0.3048, 0.3359]], "relaxed_in": "r²SCAN+U (U = 2.4 eV on Ni and 2.3 eV on Co)", "starting_structure": "a calculated one from the Alexandria database"}, "values": {"filled_shells": {"Ni 3d": {"electrons_per_atom": 8.1, "centre_eV": -2.57, "lower_mark_eV": -5.7, "upper_mark_eV": -1.2}, "Co 3d": {"electrons_per_atom": 7.1, "centre_eV": -2.13, "lower_mark_eV": -5.5, "upper_mark_eV": -0.1}, "F 2p": {"electrons_per_atom": 5.7, "centre_eV": -4.21, "lower_mark_eV": -6.1, "upper_mark_eV": -1.9}}, "shares_within_0.3_eV_of_the_valence_band_top_percent": {"Co 3d": 86, "F 2p": 13, "Ni 3d": 1, "the rest": 1}, "shares_within_0.3_eV_of_the_conduction_band_bottom_percent": {"Co 3d": 92, "Ni 3d": 4, "F 2p": 3, "the rest": 1}, "shares_of_the_highest_filled_state_percent": {"Co 3d": 83, "F 2p": 17}, "shares_of_the_lowest_empty_state_percent": {"Co 3d": 98, "F 2p": 2}}, "ground_state": {"method": "r²SCAN+U", "program": "our DFT code", "energy_above_hull_meV_per_atom": 0, "magnetic_order": "antiferromagnetic"}, "notes_on_the_results": {"notes": ["The remaining notes are on the crystal's structure and ground state.", "The electrons with a U may settle in several states, and this is the lowest that a search found in this cell."]}, "run_times": {"this_property": ["Our DFT code, r²SCAN+U single point with density of states (18 atoms, 108 k-points, 864-point k-mesh for the density of states, spin-polarised): 45 s on 16 vCPUs (AMD EPYC)."]}}